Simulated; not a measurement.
{"material": "amorphous Si₆₇Zr₂₄B₉ oxynitride with 16% N", "nominal_atomic_percent": {"B": 3.2, "N": 10.31, "O": 54.11, "Si": 23.84, "Zr": 8.54}, "how_its_cells_were_made": "The learned potential PET-MAD-S 1.6 cooled 6 melts of about 100 atoms (starting temperature 4200 to 4500 K) at 120 K/ps, with its pressure corrected to DFT's, to 45% of their starting temperature, and then to 300 K in a few ps. VASP, in r²SCAN+rVV10 without spin, then relaxed each glass's atoms and volume at 0 K. Springs kept the hot anions from pairing. So fast a quench leaves more disorder than a real glass has, and the composition may really crystallise or unmix.", "caution": "Some of these results are doubtful; see the notes after them.", "cell": "Number 2 of 6. One cell's values scatter about the glass's.", "atoms_in_the_cell": {"B": 4, "N": 10, "O": 55, "Si": 24, "Zr": 8}, "structure": {"method": "A learned potential's quench, last relaxed in r²SCAN+rVV10 by our DFT code.", "cubic_cell_side_angstrom": 11.152, "positions_angstrom": {"B": [[3.49, 0.11, 0.43], [6.17, 9.91, 6.14], [0.4, 7.9, 3.9], [7.08, 8.35, 1.55]], "N": [[0.76, 9.07, 4.66], [6.16, 8.04, 2.5], [2.85, 0.16, 4.09], [8.12, 4.88, 7.92], [10.19, 3.94, 9.94], [4.2, 6.41, 1.4], [5.04, 9.06, 8.94], [7.87, 8.62, 0.51], [3.03, 9.43, 6.11], [3.85, 6.78, 4.75]], "O": [[7.53, 3.51, 10.07], [4.82, 9.02, 0.36], [0.22, 3.38, 1.26], [10.54, 5.09, 4.09], [5.33, 10.07, 5.05], [0.27, 2.81, 4.94], [6.62, 2.2, 6.07], [3.36, 8.84, 2.37], [2.33, 8.85, 9.02], [4.06, 0.63, 1.54], [5.26, 4.66, 8.26], [4.17, 0.24, 10.39], [1.36, 2.04, 10.47], [9.14, 6.45, 5.79], [2.65, 4.57, 0.25], [10.79, 0.82, 0.8], [8.05, 6.0, 3.45], [2.08, 4.05, 8.46], [0.23, 1.67, 7.32], [4.59, 3.37, 10.71], [6.57, 10.93, 6.94], [8.99, 10.96, 10.44], [3.5, 6.69, 9.84], [1.72, 7.37, 6.41], [0.35, 10.52, 9.8], [1.35, 6.97, 3.46], [1.5, 8.03, 0.75], [8.98, 4.26, 1.31], [10.38, 9.29, 0.67], [10.64, 4.53, 6.73], [8.42, 3.97, 5.42], [1.77, 1.59, 2.07], [10.23, 7.63, 3.62], [2.67, 4.97, 2.89], [5.75, 1.7, 8.54], [2.4, 10.46, 0.41], [5.74, 4.84, 3.21], [3.97, 2.68, 3.02], [6.51, 8.65, 6.57], [6.55, 6.88, 8.48], [7.76, 9.14, 9.0], [7.82, 2.27, 3.68], [11.02, 5.86, 0.69], [0.23, 0.35, 4.85], [1.74, 5.0, 5.3], [4.28, 0.86, 6.38], [9.23, 1.5, 5.83], [10.95, 7.94, 9.44], [1.0, 10.13, 2.45], [6.35, 5.8, 6.03], [6.28, 3.13, 1.32], [0.43, 9.53, 7.4], [4.06, 7.25, 7.45], [6.52, 10.83, 10.59], [8.68, 6.06, 10.34]], "Si": [[6.48, 5.5, 7.63], [3.34, 7.68, 6.09], [10.86, 1.55, 5.79], [0.74, 9.18, 8.97], [9.45, 6.31, 4.19], [9.05, 4.99, 6.55], [8.01, 2.4, 5.27], [3.68, 7.97, 8.88], [2.48, 5.92, 4.18], [10.36, 4.35, 0.47], [6.5, 8.45, 8.22], [5.09, 10.05, 10.31], [7.84, 9.85, 10.47], [0.27, 4.37, 5.26], [8.63, 4.62, 9.56], [1.22, 10.57, 3.99], [2.05, 9.33, 1.51], [5.76, 1.21, 7.02], [1.34, 8.95, 6.23], [4.62, 8.0, 1.66], [10.48, 10.68, 11.06], [3.2, 1.31, 2.8], [0.8, 1.94, 0.84], [3.85, 10.76, 5.39]], "Zr": [[4.38, 4.16, 1.66], [7.56, 3.92, 2.62], [2.11, 6.16, 1.25], [0.57, 2.92, 8.86], [3.62, 4.71, 9.47], [5.94, 6.48, 4.21], [9.96, 7.46, 11.07], [6.15, 2.23, 10.44]]}}, "density": {"method": "The volume that VASP's r²SCAN+rVV10 gave after the learned potential's quench.", "known_error": "It was 4% from the measured density (root mean square) in 45 oxide glasses and dense films.", "g_per_cm3": 2.95}, "thermal_conductivity": {"method": "Calculated by the harmonic theory of Allen and Feldman, in r²SCAN+rVV10 without spin, by our plane-wave PAW DFT code. That relaxed the cell's atoms again at its volume, to 0.003 eV/Å, and found its force constants by perturbation theory, at 500 eV and Γ. They were interpolated to 4×4×4 wavevectors, with the long-ranged forces of the Born charges. A mode's diffusivity sums its couplings to the others by the heat flux, and we gave that sum's delta function a Gaussian's standard deviation of 1.5 meV, which is four spacings of the lower half of the modes. The modes have Bose–Einstein statistics, and the structure is frozen at every temperature. Anharmonicity, the long free paths of sound waves, any electrons' heat and a film's interfaces are left out.", "known_error": "It usually reads low, and it failed its check on films. For about 55 bulk oxide glasses at room temperature, it gave a median 0.8 of the measured value, and 0.65 to 1.1 for eight in ten. About a quarter of those were measured as diffusivities, which we multiplied by our own heat capacities. For 19 oxide and nitride films the median was 0.8 too, but that range was 0.5 to 1.6, and it predicted the changes between one laboratory's films no better than assuming none. In–Zn and In–Ga–Zn oxides read 0.45 to 0.75, and no oxide of Hf or Zr could be checked. Other temperatures are nearly unchecked, and the cold values can be much lower still, as Si₃N₄'s was at 100 K.", "at_300_k_w_per_m_k": 0.722, "along_x_y_and_z_at_300_k_w_per_m_k": [0.802, 0.655, 0.708], "by_temperature_w_per_m_k": {"100 K": 0.359, "150 K": 0.497, "200 K": 0.595, "250 K": 0.667, "300 K": 0.722, "400 K": 0.799, "500 K": 0.847, "600 K": 0.879}}, "dielectric_response": {"method": "Perturbation theory in r²SCAN+rVV10 by our DFT code, on a shifted 2×2×2 mesh, with the ions' part from the harmonic modes at Γ. One soft mode can dominate that part in a cell.", "known_error": "These weren't themselves checked against measurements. In 356 oxide cells both constants were a median 2% above those of a method in VASP, whose static constant erred by about 25% against measured oxides. That one was 1.6 to 1.8 times too high for five of nine films with much La or Zr, and only 0.4 to 0.6 of the four highest measured constants, those of Nb₂O₅, SrTa₂O₆, LaLuO₃ and a bismuth borate.", "electronic_dielectric_constant": 2.87, "static_dielectric_constant": 7.58, "mean_born_charges_e": {"B": 2.1, "N": -2.18, "O": -1.86, "Si": 3.32, "Zr": 4.48}}, "notes_on_the_results": {"caution": ["In this cell, as last relaxed in r²SCAN+rVV10 by our DFT code, boron has only two neighbours within 2 Å at 1 of 4 sites. The learned potential's fast quench often leaves such atoms, which a real glass needn't have. In r²SCAN+rVV10, cells with them typically have a harmonic mode at 1,800 to 2,100 cm⁻¹, which cells without them lack."]}, "run_times": ["r²SCAN+rVV10 relaxation, perturbation theory with a field and Allen–Feldman sums in our DFT code (101 atoms): 471 s on 16 vCPUs (AMD EPYC)."]}